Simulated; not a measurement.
{"formula": "CeUBr2Cl4", "space_group": "Pm", "property": "refractive index and optical absorption", "method": {"name": "r²SCAN+U by independent particles, moved to HSE06's gap, without excitons, local fields, phonons or spin–orbit coupling", "program": "dft", "known_error": "We have no test on magnets, and in our tests on 54 other crystals with direct gaps over 1.2 eV, it missed the refractive index measured below the gap by 3% on average."}, "notes": ["Spin–orbit coupling, which is left out, splits a partly filled f shell, and may change the gap and this spectrum markedly.", "The onsets share the error of HSE06's gap. We have no test on such magnets, and in our tests on four magnetic dioxides of actinides HSE06 missed the measured gap by 0.3 eV on average.", "The remaining notes are on the crystal's structure and ground state.", "The ground state's moments on uranium are the spins alone, without the orbital moments that spin–orbit coupling brings. The real moments on uranium, and their order, may be quite different, or they may vanish.", "In our tests on UO₂, CeO₂ and CeF₃, the gap in r²SCAN+U was about 1 to 3 eV too narrow (against the measured gaps in Chen and Kaltsoyannis, J. Phys. Chem. C 126, 11426, 2022; Lukens et al., Chemical Science, 2023; and Itoh et al., Journal of Luminescence, 2009).", "With spin–orbit coupling a gap in r²SCAN+U is usually too narrow, so it needn't be nearer the real one than the gap without.", "r²SCAN+U can choose the wrong magnetic order, or give one to a crystal that really has none."], "caution": "The crystal's structure or ground state is in some doubt; see the notes after the results.", "values": {"refractive_index_at_long_wavelengths": 1.91, "electronic_permittivity": 3.63, "refractive_index_at_589_nm": 1.95, "refractive_index_at_589_nm_by_polarisation": {"at 7° from a": 1.91, "nearly perpendicular to the ab plane": 1.95, "nearly perpendicular to the ac plane": 1.98}, "birefringence_at_long_wavelengths": 0.061, "birefringence_at_589_nm": 0.068, "abbe_number": null, "onset_of_direct_absorption_at_1_per_μm_eV": 2.67, "onset_above_band_gap_eV": 0.0, "onset_of_direct_absorption_at_10_per_μm_eV": 5.66, "direct_absorption_at_589_nm_per_μm": 0, "efficiency_of_an_ideal_solar_cell_0.5_μm_thick_by_direct_absorption_percent": 3.5}, "structure": {"cell": {"a": 7.446, "b": 4.367, "c": 7.7, "beta": 117.05}, "sites": [["Ce", "1a", 0, 0, 0], ["U", "1b", 0.344, 0.5, 0.6736], ["Br", "1a", 0.3863, 0, 0.4122], ["Br", "1b", 0.9542, 0.5, 0.2581], ["Cl", "1a", 0.0708, 0, 0.6509], ["Cl", "1a", 0.5731, 0, 0.9336], ["Cl", "1b", 0.2693, 0.5, 0.0201], ["Cl", "1b", 0.7654, 0.5, 0.7393]], "relaxed_in": "r²SCAN+U (U = 1 eV on Ce and 1 eV on uranium)", "starting_structure": "a calculated one from the Open Quantum Materials Database"}, "ground_state": {"method": "r²SCAN+U", "program": "dft", "energy_above_hull_meV_per_atom": 0, "magnetic_order": "antiferromagnetic", "kind_of_order_is_decided_in_this_method": false}, "notes_on_the_results": {"notes": ["Every transition is moved up by 1.78 eV, which makes the least direct gap 2.66 eV, as in HSE06. That is also its band gap.", "The transition across r²SCAN+U's least direct gap is forbidden or nearly so: its Kane energy 2|p|²/m is under 0.01 eV. No transition at that point up to 3.0 eV higher has a mean Kane energy of 1 eV.", "The polarisations' onsets lie close together: their spread, from where one reaches 1 per μm to where all do, is 0.02 eV.", "Up to 10 eV, the mean ε₂, smoothed by 0.1 eV, has peaks of 0.15 at 3.6 eV and 6.4 at 9.1 eV.", "The mean index rises by 0.0429 from 656 to 486 nm, for an Abbe number of 22.1, which doesn't count, since the crystal absorbs at or near those wavelengths.", "Sunlight (AM1.5G) offers 4.4 mA/cm² above the band gap of 2.66 eV, of which a film 500 nm thick on a mirror, with no reflection at its front, absorbs 1.6. With only the radiative loss of a perfect absorber with that gap, a film's efficiency would be 3.5%. That is as uncertain as the absorption near the edge.", "The shift exceeds the gap that it corrects, so the strength of the absorption near the edge is uncertain. Where that absorption is strong, the index is uncertain too, even at long wavelengths. In a magnet one shift for all transitions is crude, and those within an ion's own shell, which colour many such crystals, are missing. With uranium, spin–orbit coupling could lower the edge by anything from almost nothing to about 1.2 eV, and no value from this spectrum is corrected for that. If p, d or f levels of uranium form a band edge, spin–orbit coupling mixes them, which can brighten a weak or forbidden transition, though not one that parity forbids. r²SCAN+U misplaces the f levels of Ce and uranium, so the transitions from or to them are unreliable.", "The remaining notes are on the crystal's structure and ground state.", "The magnetic order is undecided, since the lowest states are too close to rank with confidence.", "The gap depends on the order: in r²SCAN+U and on the same k-points, another state, with a net moment of 4.0 μB per formula unit, has a gap that is 0.06 eV narrower."]}, "run_times": {"this_property": ["HSE06 single point with band energies, with its SCF unconverged (16 atoms, 3×3×3 k-mesh, bands at 8 k-points, spin-polarised): 2.1 min on 32 vCPUs (Intel Xeon).", "HSE06 single point with band energies, 2 runs (16 atoms, 3×3×3 k-mesh, bands at 8 k-points, spin-polarised): 22 to 40 min each on 32 vCPUs (Intel Xeon).", "PBEsol+U single point, 2 runs (16 atoms, 8 k-points, spin-polarised): 41 s to 8.3 min each on 4 vCPUs (Intel Xeon).", "PBEsol+U search for the lowest filling of the orbitals (16 atoms, 8 k-points, spin-polarised, light settings): 3.8 min on 4 vCPUs (Intel Xeon).", "r²SCAN+U single point with independent-particle optics, 2 runs (16 atoms, 105 k-points, spin-polarised): 8.7 min (1 k-point for the optics, 73 empty bands) and 72 min (128 empty bands, k·p interpolation between the k-points) on 16 vCPUs (Intel Xeon).", "Together these used 56 vCPU-hours."]}}